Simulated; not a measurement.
{"formula": "Au5Al", "space_group": "Cmmm", "property": "orbital make-up of the electronic states", "method": {"name": "r²SCAN, with Löwdin's projections of the states", "program": "our DFT code", "known_error": "In our tests on 61 crystals, our DFT code and VASP agreed within 0.05 eV on a centre and 1 point on a share nine times in ten, but another choice of orbitals often changes a share by 10 to 60% of itself, and typically moves a centre by 0.1 eV, or by 0.3 for an early metal's d and 0.7 for a metal's p."}, "notes": ["Our DFT code projects the states on free atoms' orbitals, made orthogonal by Löwdin's method, and our own script averages over energy, so counts and shares are approximate.", "A shell's centre is the mean energy of the middle 80% of its filled states, over all its element's atoms, and its marks are the means around their 10% and 90% points. Its count includes its share of the bonds, so a formally empty shell has one too.", "Energies are from the Fermi level, and states are counted down to −12 eV, or −17 for Al 3p. A shell may have gaps between its marks, so its centre is a mean and needn't be a level. Weight in a distant band can pull a mark far out, and the centre too.", "Densities of states are of both spins, and are converged to about 5%, except beside narrow peaks and in dips. Those at the Fermi level are averaged over about 0.1 eV, so beside a steep edge they take in its tail.", "These states are calculated without spin–orbit coupling, which would split Au 5d."], "caution": "Some of these results are doubtful; see the notes after them.", "values": {"filled_shells": {"Au 5d": {"electrons_per_atom": 9.7, "centre_eV": -4.8, "lower_mark_eV": -6.8, "upper_mark_eV": -2.8}, "Al 3p": {"electrons_per_atom": 2.4, "centre_eV": -4.73, "lower_mark_eV": -8.1, "upper_mark_eV": -0.6}}, "states_at_the_fermi_level_per_eV_per_atom": 0.27, "mean_states_per_eV_per_atom_in_ranges_from_the_fermi_level": {"−1.5 to 0 eV": 0.29, "−0.3 to 0 eV": 0.29, "0 to 0.3 eV": 0.28, "0 to 1.5 eV": 0.27}, "shares_at_the_fermi_level_percent": {"Au 5d": 27, "Al 3p": 25, "the rest": 48}, "states_at_the_fermi_level_per_eV_per_atom_of_its_element": {"Au 5d": 0.089, "Al 3p": 0.41}}, "structure": {"cell": {"a": 3.983, "b": 12.384, "c": 4.139}, "sites": [["Au", "2a", 0, 0, 0], ["Au", "4i", 0, 0.3346, 0], ["Au", "4j", 0, 0.1569, 0.5], ["Al", "2c", 0.5, 0, 0.5]], "relaxed_in": "r²SCAN", "starting_structure": "a calculated one from the Alexandria database"}, "ground_state": {"method": "r²SCAN", "program": "our DFT code", "energy_above_hull_meV_per_atom": 43, "magnetic_order": "none"}, "notes_on_the_results": {"notes": ["Within 1.5 eV of the Fermi level the density of states, per eV and atom and averaged over about 0.1 eV, is highest (0.36) at −0.65 eV. Within 1.5 eV of the Fermi level it is lowest (0.23) at −1.00 eV.", "The rest of the states lies in shells that aren't named, such as most elements' outer s, or in no orbital, as between the atoms. At the Fermi level it is so large that the named shells are a poor description. Most metals' empty p shells aren't projected on, so their neighbours' counts and shares take in part of that weight.", "The remaining notes are on the crystal's structure and ground state.", "Another structure of this formula, one from Alexandria in space group C2/m, lies 8 meV per atom below the crystal."]}, "run_times": {"this_property": ["Our DFT code, r²SCAN single point with density of states (6 atoms, 9×9×9 k-mesh, 4,624-point k-mesh for the density of states): 21 s on 16 vCPUs (Intel Xeon)."]}}